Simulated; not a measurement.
{"formula": "LaVO4", "space_group": "I4_1/amd", "property": "point defect", "of": {"defect": "N on O's site"}, "method": {"name": "r²SCAN supercell at one k-point, searched from several starting structures in PBEsol, corrected for its size, and set against HSE06's band edges", "program": "VASP 6.6.1, with our DFT code for the band edges and the permittivity, and pydefect 0.10.1 for the correction", "known_error": "Twenty-four acceptors' levels were 0.26 eV from measured ones on average, and mostly too deep; formation energies were 0.5 eV off for Schottky and Frenkel pairs, nearly all in halides, and a like calculation of neutral oxygen vacancies was 0.8 eV off."}, "notes": ["Charges from +1 to −1 were calculated, in a supercell of 48 atoms whose images lie 9.9 Å apart. There, at one mean-value k-point, away from Γ, VASP relaxed eight defect structures with PBEsol, and then, with r²SCAN, the best at each charge that the defect held. A relaxation stops, often at its first step in the second functional, once it is predicted to gain under 4 meV more in the first or 8 meV in the second, and that gain is counted. One that runs out of steps may have up to 50 meV left. The size correction (after Kumagai and Oba) uses a static permittivity of 10.5 to 14.9 by axis.", "N₂ and O₂ are taken as no richer than at 1000 K and 1 bar, and all else is at 0 K.", "Each charge's spin was chosen in PBEsol, at a k-point that splits degenerate levels, so a higher one may be the true one. Only the nearest neighbours are listed, so longer bonds may be left out. In such a compound of V, HSE06's gap may be too wide as well as too narrow, and the levels' depths err with it. The edges' error also passes into the formation energies of charged states, and of those with a shallow or localised carrier.", "The remaining notes are on the crystal's structure and ground state.", "In our tests on thirteen oxides of pentavalent V, the gap in r²SCAN was from 13% narrower than the measured one to 30% wider, and more often wider."], "values": {"host_band_gap_eV": 4.58, "stable_charges": [1, 0, -1], "transition_levels": [{"charges": "+1/0", "above_valence_band_eV": 1.33, "below_conduction_band_eV": 3.25}, {"charges": "0/-1", "above_valence_band_eV": 2.3, "below_conduction_band_eV": 2.28}], "formation_energy_with_fermi_level_at_valence_band_top_eV": {"+1": 1.54, "0": 2.87, "-1": 5.17}, "formation_energy_with_fermi_level_in_mid_gap_eV": 2.87, "growth_for_these_energies": {"favours_the_defect": "most", "chemical_potentials_from_elements_at_0_K_eV": {"N": -1.03, "O": -3.31}, "in_equilibrium_with": ["N₂ gas at 1000 K and 1 bar", "solid LaVO₃"]}, "unpaired_electrons": {"+1": 2, "0": 1, "-1": 0}, "capture_of_a_carrier": {"charge_before": -1, "captures": "hole", "zero_phonon_line_eV": 2.3, "relaxation_energy_eV": 0.92, "mean_phonon_energy_meV": 70, "huang_rhys_factor": 13.2, "classical_barrier_to_nonradiative_capture_eV": 0.52, "emission_peak_if_radiative_eV": 1.38, "emission_width_at_300_K_eV": 0.64}}, "structure": {"origin_choice": 2, "cell": {"a": 7.468, "c": 6.543}, "sites": [["La", "4a", 0, 0.75, 0.125], ["V", "4b", 0, 0.25, 0.375], ["O", "16h", 0, 0.0731, 0.2088]], "relaxed_in": "r²SCAN", "starting_structure": "a calculated one from the Materials Project"}, "ground_state": {"method": "r²SCAN", "program": "our DFT code", "energy_above_hull_meV_per_atom": 0, "magnetic_order": "none"}, "notes_on_the_results": {"notes": ["Aligned by the mean electrostatic potential, HSE06's valence-band top lies 0.67 eV below r²SCAN's, and its conduction-band bottom 0.49 eV above r²SCAN's, whose gap is 3.42 eV with the supercell's settings. Unless it is said below, a deep level stays put while those edges move, so its depth changes by that edge's shift.", "At a charge of −1, it has 1 V at 1.69 Å and 2 La at 2.45 to 2.51 Å, where O had 1 V at 1.71 Å and 2 La at 2.47 to 2.55 Å. At a charge of 0, with one unpaired electron and 67% of the atoms' spin on one N, it has 1 V at 1.77 Å and 2 La at 2.54 to 2.63 Å, where O had 1 V at 1.71 Å and 2 La at 2.47 to 2.55 Å. At a charge of +1, with two unpaired electrons and 65% of the atoms' spin on one N, it has 1 V at 1.89 Å and 1 La at 2.63 Å, where O had 1 V at 1.71 Å and 2 La at 2.47 to 2.55 Å.", "At a charge of −1 the defect can capture a hole from the valence-band top, which frees 2.30 eV. The atoms then move, by 2.2 amu^½ Å in mass-weighted distance, and give 0.92 eV to phonons, so the emission peaks at 1.38 eV. Of that relaxation, 0.37 eV is the correction for the cell's size, mostly for the ions' polarisation beyond it. The motion and its forces are only those within the cell. By the forces that set off that motion, the phonons' mean energy is 70 meV, and so the Huang–Rhys factor is 13. That makes the band 0.60 eV wide at half its height in the cold, and 0.64 eV at 300 K. The two states' parabolas cross 0.52 eV up, which is the classical barrier to capture without light. Any error in HSE06's gap passes into these energies. Stiff modes rule the phonons' mean energy, so the Huang–Rhys factor is a lower bound. The hole is taken from its band's edge, though by this method it first traps itself in this crystal, by 0.40 eV, which would lower the zero-phonon line by as much. In our tests in GaN, this method's emission peaks were 0.15 to 0.9 eV too low."]}, "run_times": {"this_property": ["Our DFT code, r²SCAN single point (12 atoms, 45 k-points): 4 s on 4 vCPUs (AMD EPYC).", "Our DFT code, HSE06 single point with band energies (12 atoms, 3×3×3 k-mesh, bands at 1 k-point): 13 s on 16 vCPUs (AMD EPYC).", "Our DFT code, r²SCAN single point with band energies (12 atoms, 5×5×5 k-mesh, bands at 4 k-points): 5 s on 4 vCPUs (AMD EPYC).", "Our DFT code, r²SCAN DFPT Γ-point phonons, permittivity and Born charges with their ground state (12 atoms, 45 k-points, 45-point k-mesh for the density and further k-points of its own for the field's response): 10 s on 16 vCPUs (AMD EPYC).", "pydefect, finite-size charge corrections, 8 runs: 2 to 3 s each on 4 vCPUs (AMD EPYC), summing to 19 s.", "Its runs, timed or not, include those on the perfect crystal, and any on an element, but not those behind its hull of competing phases."]}}